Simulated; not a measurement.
{"formula": "La5MnOs3O16", "space_group": "P-1", "property": "surface energy and band edges", "of": {"face": "(0 1 0)", "terminations": ["O, with O at 0.62 Å, O at 1.21 Å, La at 1.49 Å, LaOs at 1.65 Å, La at 1.81 Å, O at 2.08 Å, O at 2.68 Å, 2 O at 2.90 Å, O at 3.29 Å, 2 O at 3.40 Å and Os at 4.17 Å beneath it as cut", "2 O, with 2 O at 0.49 Å and OsO at 1.31 Å beneath it as cut"]}, "method": {"name": "r²SCAN+U (U = 1.7 eV on Mn) on a slab, with HSE06 for the band edges that are marked so", "program": "dft", "known_error": "Magnets with a gap are untested, and on ten faces of other crystals ionisation energies were on average 0.8 eV too low in r²SCAN and 0.4 eV off in HSE06, and up to 1.7 and 1.1 too low. No slab in those tests had a U."}, "notes": ["The slab was started in the crystal's magnetic order, and no other was tried at the face.", "The band edges are the crystal's own, and leave out the face's states in the gap, which either side may hold.", "The moments are sizes, for each element's outermost atoms, however deep those lie. Each is within a sphere whose radius is about 0.4 of its atom's shortest bond, so a change in that bond at the face changes the value by that alone.", "The cut isn't flat, but goes round some atoms.", "The slab's two sides differ, so its energy and stress are their means, and any pair of numbers is in the order of the terminations.", "With a U, the d or f electrons at a face may have several states, and no other was sought.", "The slab is bare and stoichiometric. A learned potential (PET-OMat) chose its cut and starting positions, from which r²SCAN+U relaxed it, with its middle held. A reconstruction may have been missed.", "The remaining notes are on the crystal's structure and ground state.", "With spin–orbit coupling a gap in r²SCAN+U is usually too narrow, so it needn't be nearer the real one than the gap without.", "The magnetic orders were compared without spin–orbit coupling, which is strong on Os, and can change which is lowest.", "r²SCAN+U can choose the wrong magnetic order, or give one to a crystal that really has none."], "caution": "Some of these results are doubtful; see the notes after them.", "values": {"mean_surface_energy_J_per_m2": 1.45, "ionisation_energy_eV": [4.13, 5.76], "electron_affinity_eV": [3.26, 4.89], "ionisation_energy_hse06_eV": [4.63, 6.35], "electron_affinity_hse06_eV": [2.85, 4.57], "filled_surface_states_above_valence_top_eV": 0.61, "mean_tensile_surface_stress_averaged_over_directions_N_per_m": 0.0, "outer_atoms_move_out_from_slab_middle_A": [{"O": -0.37}, {"O": -0.09}], "moment_within_spheres_of_topmost_atoms_μB": [{"Os": 1.16, "Mn": 4.06}, {"Os": 0.26, "Mn": 3.91}], "their_moment_within_spheres_in_the_crystal_μB": [{"Os": 1.28, "Mn": 4.13}, {"Os": 0.76, "Mn": 4.13}]}, "structure": {"cell": {"a": 5.665, "b": 5.672, "c": 10.17, "alpha": 93.97, "beta": 93.65, "gamma": 90.82}, "sites": [["La", "1a", 0, 0, 0], ["La", "2i", 0.0312, 0.5043, 0.7078], ["La", "2i", 0.4911, 0.972, 0.296], ["Mn", "1h", 0.5, 0.5, 0.5], ["Os", "1b", 0, 0, 0.5], ["Os", "2i", 0.4476, 0.4462, 0.1074], ["O", "2i", 0.0771, 0.0763, 0.6877], ["O", "2i", 0.1782, 0.2912, 0.4665], ["O", "2i", 0.2137, 0.6897, 0.1309], ["O", "2i", 0.2303, 0.2234, 0.1751], ["O", "2i", 0.2962, 0.8179, 0.4953], ["O", "2i", 0.3014, 0.779, 0.8688], ["O", "2i", 0.3165, 0.3087, 0.9317], ["O", "2i", 0.4607, 0.4604, 0.7032]], "relaxed_in": "r²SCAN+U (U = 1.7 eV on Mn)", "starting_structure": "a calculated one from the Materials Project", "slab": {"atoms": 150, "thickness_A": 17.0, "surface_cell": {"a": 5.66, "b": 20.34, "gamma": 86.4}}}, "ground_state": {"method": "r²SCAN+U", "program": "dft", "energy_above_hull_meV_per_atom": 0, "magnetic_order": "antiferromagnetic"}, "notes_on_the_results": {"notes": ["Those differ slightly, which adds to the error of any difference between the runs, and can by itself fail a check.", "The cut breaks 22.6 La–O (2.41 to 3.15 Å) and 3.5 Mn–O (2.16 Å) bonds per nm², besides 3.5 La–O (3.27 to 3.31 Å) contacts, for the two new faces together.", "The values leave out spin–orbit coupling, which takes the crystal's gap from 0.87 to 0.77 eV, and can move both band edges.", "Another cut of this face, which the learned potential puts about as low or lower, wasn't calculated to the end or failed a check.", "The remaining notes are on the crystal's structure and ground state.", "The ground state's band edges weren't searched for again with spin–orbit coupling, so its gap with that may be too wide.", "The crystal has moments on Os, which has no U, and in our tests on such compounds the gap in r²SCAN+U was typically a third of HSE06's."]}, "run_times": {"this_property": ["The learned potential PET-OMat, first guess at the structure, which DFT may not use (50 atoms): 13 s on 4 vCPUs (Intel Xeon).", "The learned potential PET-OMat, screening and relaxations of candidate slabs, 6 runs: from 10 s (at most 96 atoms) to 27 min (at most 200 atoms, 12 faces) on 16 vCPUs, summing to 47 min.", "r²SCAN+U relaxation in a fixed cell, 4 runs (spin-polarised, cell with vacuum): from 8.8 min (200 atoms, 3 k-points, 10 steps) to 39 min (200 atoms, 3 k-points, 21 steps) on 16 vCPUs, summing to 72 min.", "r²SCAN+U relaxation in a fixed cell, 2 runs (300 atoms, 3 k-points, spin-polarised, cell with vacuum): 6.0 min (6 steps) and 24 min (15 steps) on 32 vCPUs (AMD EPYC).", "r²SCAN+U single point, 13 runs (spin-polarised): from 55 s (50 atoms, 50 k-points) to 13 min (150 atoms, 10 k-points, cell with vacuum) on 16 vCPUs, summing to 89 min.", "r²SCAN+U single point, 5 runs (spin-polarised, cell with vacuum): from 10 min (300 atoms, 8 k-points) to 23 min (150 atoms, 30 k-points) on 32 vCPUs, summing to 79 min.", "r²SCAN+U single point with band energies, 2 runs (300 atoms, 8 k-points, bands at 11 k-points, spin-polarised, cell with vacuum): 20 to 31 min each on 32 vCPUs.", "r²SCAN+U single point with band energies, 3 runs (spin-polarised): from 40 s (50 atoms, 12 k-points, bands at 1 k-point) to 30 min (150 atoms, 10 k-points, bands at 14 k-points, cell with vacuum) on 16 vCPUs, summing to 31 min.", "r²SCAN+U single point (100 atoms, 25 k-points, spin-polarised, cell with vacuum): 20 min on 32 vCPUs (AMD EPYC).", "r²SCAN+U single point, out of memory (100 atoms, 100 k-points, spin-polarised, cell with vacuum): 71 s on 32 vCPUs (Intel Xeon).", "HSE06 single point with band energies (50 atoms, 12 k-points, bands at 6 k-points, spin-polarised): 96 s on 32 vCPUs (AMD EPYC).", "HSE06 single point (100 atoms, 3 k-points, spin-polarised, cell with vacuum): 14 min on 32 vCPUs (Intel Xeon).", "Together these used 169 vCPU-hours.", "These runs were for 6 cuts of its faces together."]}}